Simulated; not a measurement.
{"formula": "Ba5Ge2Te2", "space_group": "Cmce", "property": "spin–orbit splittings at the band edges", "method": {"name": "r²SCAN with spin–orbit coupling", "program": "dft", "known_error": "In our tests on 11 semiconductors with no atom heavier than tellurium, r²SCAN's split-off energies were typically 5% under the measured ones (in Carrier and Wei, arXiv:cond-mat/0403409), while its gaps are usually too narrow, and its spin splittings have had only one test against measurement (Sakano et al., arXiv:1205.3005)."}, "notes": ["The bands, and so the gap, were made self-consistent with spin–orbit coupling, with no atom moved.", "The crystal has an inversion, which with time reversal keeps every level twofold, so no band's spins are split.", "Coordinates of k are in the reciprocal axes of the conventional cell.", "The remaining notes are on the crystal's structure and ground state.", "Without spin–orbit coupling, a narrow gap in r²SCAN+rVV10 of a compound of Sb, Te, Hg or Tl can be too wide as well as too narrow."], "structure": {"cell": {"a": 17.398, "b": 8.875, "c": 8.884}, "sites": [["Ba", "4a", 0, 0, 0], ["Ba", "16g", 0.1322, 0.1714, 0.3307], ["Ge", "8f", 0, 0.1088, 0.6081], ["Te", "8d", 0.2042, 0, 0]], "relaxed_in": "r²SCAN+rVV10", "starting_structure": "a guess, made by putting other elements into another crystal's structure, and relaxing or resizing it with learned potentials"}, "values": {"r²SCAN_gap_without_the_coupling_eV": 0.55, "r²SCAN_gap_with_the_coupling_eV": 0.55, "valence_top_at": "zone-boundary point k = (0.5, 0.5, 0.5)", "conduction_bottom_at": "near k = (0, 0.54, 0.4)", "valence_spin_splitting_meV": 0, "valence_spin_splitting_coefficient_α_eV_Å": 0, "conduction_spin_splitting_meV": 0, "conduction_spin_splitting_coefficient_α_eV_Å": 0}, "ground_state": {"method": "r²SCAN+rVV10", "program": "dft", "energy_above_hull_meV_per_atom": 0, "magnetic_order": "none"}, "notes_on_the_results": {"notes": ["Without the coupling, neither edge is a threefold level that lies clear of the other bands, so no split-off energy is given."]}, "run_times": {"this_property": ["r²SCAN single point, 2 runs (18 atoms): 28 s (3×3×3 k-mesh) and 50 s (72 k-points) on 4 vCPUs (Intel Xeon).", "r²SCAN single point with band energies, 3 runs (18 atoms, 36 k-points): from 20 s (bands at 27 k-points) to 42 s (bands at 63 k-points) on 16 vCPUs (Intel Xeon), summing to 85 s.", "r²SCAN+SOC single point with band energies (18 atoms, 3×3×3 k-mesh, with a search for the band edges over many further k-points): 84 s on 16 vCPUs (Intel Xeon).", "Together these used 50 vCPU-minutes."]}}